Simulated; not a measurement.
{"formula": "CsYHgSe3", "space_group": "Cmcm", "property": "relaxed structure and ground state", "method": {"name": "RPBE", "program": "dft", "in_general": "The crystal is relaxed with density functional theory in a plane-wave PAW code, using RPBE, a GGA functional, with spin. DFT starts from a learned potential's guess (PET-MAD or PET-OMat) where that lies near the starting structure, and from the starting structure too where the guess goes far. A few collinear magnetic orders are tried wherever a moment survives, and the relaxation keeps the starting symmetry unless such an order lowers it. All this is at 0 K, for perfectly ordered crystals, without zero-point energy, spin–orbit coupling, a Hubbard U or long-range dispersion forces."}, "structure": {"cell": {"a": 4.374, "b": 16.948, "c": 11.349}, "sites": [["Cs", "4c", 0, 0.2564, 0.25], ["Y", "4a", 0, 0, 0], ["Hg", "4c", 0, 0.5451, 0.25], ["Se", "4c", 0, 0.9423, 0.25], ["Se", "8f", 0, 0.3861, 0.5414]], "relaxed_in": "RPBE", "starting_structure": "a measured one from the Crystallography Open Database", "before_relaxation": {"space_group": "Cmcm", "cell": {"a": 4.223, "b": 15.839, "c": 10.997}, "sites": [["Cs", "4c", 0, 0.2563, 0.25], ["Y", "4a", 0, 0, 0], ["Hg", "4c", 0, 0.5472, 0.25], ["Se", "4c", 0, 0.9399, 0.25], ["Se", "8f", 0, 0.3784, 0.5416]]}}, "values": {"volume_Å3_per_atom": 35.05, "density_g_per_cm3": 5.21, "formation_energy_eV_per_atom": -1.158, "band_gap_eV": 1.47, "least_direct_gap_eV": 1.47, "magnetic_order": "none"}, "measured": ["Measured at 153 K: a = 4.223 Å, b = 15.839 Å and c = 10.997 Å (Mitchell et al., Inorganic Chemistry, 2003; COD 4313795). The relaxed volume is 14.4% larger. In the measured cell, the relaxed fractional coordinates put every atom within 0.13 Å of its measured place."], "notes_on_the_results": {"notes": ["Relaxed CsYHgSe₃: space group Cmcm, 12 atoms in the primitive cell, 35.05 Å³ per atom, 5.21 g/cm³", "Neighbours: Cs has 8 Se (2 at 3.84, 2 at 3.97 and 4 at 4.03 Å). Y has 6 Se (4 at 2.96 and 2 at 3.00 Å) [YSe₆ octahedron, angles 85 to 95°]. Hg has 4 Se (2 at 2.64 and 2 at 2.80 Å) [HgSe₄ tetrahedron, angles 103 to 128°]. Se1 has 2 Hg at 2.80 Å, 2 Y at 3.00 Å and 2 Cs at 3.84 Å. Se2 has 1 Hg at 2.64 Å, 2 Y at 2.96 Å and 3 Cs (1 at 3.97 and 2 at 4.03 Å). The shortest Y–Hg distance is 3.66 Å.", "Formation energy: −1.158 eV per atom, from bcc Cs (space group Im-3m), hcp Y (space group P6_3/mmc), fcc Hg (space group Fm-3m, not its usual form) and trigonal Se (space group P3_121).", "Magnetism: no moments survive from a start with parallel spins.", "Band gap (RPBE): 1.47 eV, direct, at Γ."]}, "run_times": {"this_calculation": ["RPBE single point (12 atoms, 24 k-points, spin-polarised): 13 s on 4 vCPUs (AMD EPYC).", "RPBE relaxation, 2 runs (12 atoms, 24 k-points): 13 s (4 steps) and 17 s (8 steps) on 4 vCPUs (AMD EPYC).", "RPBE relaxation (12 atoms, 120 k-points, 2 steps): 7 s on 16 vCPUs (AMD EPYC).", "RPBE single point with band energies, 2 runs (12 atoms, 24 k-points): 7 s (bands at 4 k-points) and 15 s (bands at 48 k-points) on 4 vCPUs (AMD EPYC).", "Together these used 6.2 vCPU-minutes."]}}